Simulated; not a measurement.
{"series": "Capture at the levels of N_Si–v_Si in silicon", "what_changes": "the charge", "about": "These values are gathered from the members' own records, and the series may have further members that aren't given here. A pair of members is compared in the methods that have both. The methods disagree on it if two put it in opposite orders, each by more than any stated margin, and it's otherwise too close to tell if one is within that margin. Signs are counted likewise. A percentage is null where the mean size is within the margin. Agreement between methods doesn't show that they're right.", "quantities": [{"quantity": "the level above the valence band, in eV", "methods_and_checks": ["DFT, in supercells of 120 to 224 sites, with the screened hybrid HSE06, r²SCAN with 1/ε∞ of exact exchange (DD-r²SCAN), the middle-range hybrid HISS and plain r²SCAN. Each has its own band edges and its own curves, along the line between the two charges' minima. A small v is a vacancy. HSE06's levels passed their lab check, missing 55 measured ones, mostly in Si, Ge and GaN, by 0.13 eV on average (10% of the gap), while HISS's and r²SCAN's failed it. HSE06's differences within a host missed by 0.14 eV, nearly their own mean size, its only three in oxides were about 0.4 eV too shallow, and no gate oxide or silicon nitride was checked."], "members": [{"member": "(+1/0)", "note": "Its own record has further notes.", "HSE06": 0.2}, {"member": "(0/-1)", "note": "Its own record has further notes.", "HSE06": 0.79, "DD-r²SCAN": 0.81, "HISS": 1.15, "r²SCAN": 0.57}]}, {"quantity": "the mean of the two charges' relaxation energies, in eV", "methods_and_checks": ["DFT, in supercells of 120 to 224 sites, with the screened hybrid HSE06, r²SCAN with 1/ε∞ of exact exchange (DD-r²SCAN), the middle-range hybrid HISS and plain r²SCAN. Each has its own band edges and its own curves, along the line between the two charges' minima. A small v is a vacancy. These missed their lab check: 20 in HSE06, mostly in GaN, were too large by 0.17 eV on average (53% of their mean), as an offset and not a factor, though changes within a host were good to 28%."], "members": [{"member": "(+1/0)", "note": "Its own record has further notes.", "HSE06": 0.16}, {"member": "(0/-1)", "note": "Its own record has further notes.", "HSE06": 0.27, "DD-r²SCAN": 0.27, "HISS": 0.32, "r²SCAN": 0.23}]}]}